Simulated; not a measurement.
{"formula": "Ca2LaZn2Ge2", "space_group": "R-3m", "property": "electric field gradients and quadrupole couplings", "method": {"name": "r²SCAN+rVV10", "program": "dft", "known_error": "In our tests on 74 crystals, 83 quadrupole couplings of various elements lay typically 10% from the measured ones, and within 25% four times in five, though small ones can be far off."}, "notes": ["The gradients are for atoms at rest. Vzz is the tensor's principal value of largest size. A coupling is the size of eQVzz/h, for the isotope's tabulated quadrupole moment Q (Stone, IAEA, INDC(NDS)-0833, 2021)."], "caution": "Some of these results are doubtful; see the notes after them.", "structure": {"cell": {"a": 4.216, "c": 35.512}, "sites": [["Ca", "6c", 0, 0, 0.1193], ["La", "3a", 0, 0, 0], ["Zn", "6c", 0, 0, 0.3939], ["Ge", "6c", 0, 0, 0.2718]], "relaxed_in": "r²SCAN+rVV10", "starting_structure": "a calculated one from the Alexandria database"}, "values": {"sites": {"Ca": {"Vzz_1e21_V_per_m2": -0.17, "asymmetry": 0.0, "isotope": "43Ca", "quadrupole_coupling_size_MHz": 0.168, "highest_NQR_line_MHz": 0.036}, "La": {"Vzz_1e21_V_per_m2": 2.98, "asymmetry": 0.0, "Vzz_axis": "along c", "isotope": "139La", "quadrupole_coupling_size_MHz": 14.8, "highest_NQR_line_MHz": 3.18}, "Zn": {"Vzz_1e21_V_per_m2": 4.94, "asymmetry": 0.0, "isotope": "67Zn", "quadrupole_coupling_size_MHz": 14.6, "highest_NQR_line_MHz": 4.37}, "Ge": {"Vzz_1e21_V_per_m2": -1.12, "asymmetry": 0.0, "isotope": "73Ge", "quadrupole_coupling_size_MHz": 5.32, "highest_NQR_line_MHz": 0.887}}}, "ground_state": {"method": "r²SCAN+rVV10", "program": "dft", "energy_above_hull_meV_per_atom": 93, "magnetic_order": "none"}, "notes_on_the_results": {"notes": ["At Ca, Zn and Ge, a coarser mesh of k-points may change the gradient by up to a quarter, or by 0.04 × 10²¹ V/m² where it is small."]}, "run_times": {"this_property": ["r²SCAN+rVV10 single point with electric field gradients, 2 runs (7 atoms): 8 s (1,323 k-points) and 16 s (2,700 k-points) on 16 vCPUs."]}}